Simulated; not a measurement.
{"formula": "GaIF", "space_group": "P-1", "property": "spin–orbit splittings at the band edges", "method": {"name": "r²SCAN with spin–orbit coupling", "program": "dft", "known_error": "In our tests on 11 semiconductors with no atom heavier than tellurium, r²SCAN's split-off energies were typically 5% under the measured ones (in Carrier and Wei, arXiv:cond-mat/0403409), while its gaps are usually too narrow, and its spin splittings have had only one test against measurement (Sakano et al., arXiv:1205.3005)."}, "notes": ["The bands, and so the gap, were made self-consistent with spin–orbit coupling, with no atom moved.", "The crystal has an inversion, which with time reversal keeps every level twofold, so no band's spins are split.", "Coordinates of k are in the reciprocal axes of the conventional cell.", "The remaining notes are on the crystal's structure and ground state.", "The gap of a halide in r²SCAN+rVV10 is typically 25 to 35% too narrow, by our tests.", "With spin–orbit coupling a gap in r²SCAN+rVV10 is usually too narrow, so it needn't be nearer the real one than the gap without."], "values": {"r²SCAN_gap_without_the_coupling_eV": 2.48, "r²SCAN_gap_with_the_coupling_eV": 2.27, "valence_top_at": "zone-boundary point k = (0, 0, 0.5)", "conduction_bottom_at": "zone-boundary point k = (0.5, 0, 0)", "valence_spin_splitting_meV": 0, "valence_spin_splitting_coefficient_α_eV_Å": 0, "conduction_spin_splitting_meV": 0, "conduction_spin_splitting_coefficient_α_eV_Å": 0}, "structure": {"cell": {"a": 4.592, "b": 4.43, "c": 9.319, "alpha": 89.7, "beta": 87.7, "gamma": 61.39}, "sites": [["Ga", "2i", 0.2262, 0.4424, 0.0754], ["I", "2i", 0.3714, 0.3135, 0.329], ["F", "2i", 0.3503, 0.8093, 0.0313]], "relaxed_in": "r²SCAN+rVV10", "starting_structure": "a calculated one from the Alexandria database"}, "ground_state": {"method": "r²SCAN+rVV10", "program": "dft", "energy_above_hull_meV_per_atom": 71, "magnetic_order": "none"}, "notes_on_the_results": {"notes": ["Without the coupling, neither edge is a threefold level that lies clear of the other bands, so no split-off energy is given."]}, "run_times": {"this_property": ["r²SCAN single point, 2 runs (6 atoms): 8 s (60 k-points) and 23 s (224 k-points) on 4 vCPUs (Intel Xeon).", "r²SCAN single point with band energies (6 atoms, 60 k-points, bands at 212 k-points): 8 s on 16 vCPUs (Intel Xeon).", "r²SCAN single point with band energies (6 atoms, 60 k-points, bands at 30 k-points): 11 s on 4 vCPUs (Intel Xeon).", "r²SCAN+SOC single point with band energies (6 atoms, 60 k-points, with a search for the band edges over many further k-points): 16 s on 16 vCPUs (Intel Xeon).", "Together these used 9.2 vCPU-minutes."]}}